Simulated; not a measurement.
{"formula": "Cs4RhO5", "space_group": "I4", "property": "band gap", "method": {"name": "HSE06, without phonons or spin–orbit coupling", "program": "dft", "known_error": "In our one test on a magnet of a 4d or 5d metal HSE06's gap was about 2 eV wider than the measured one, and in 44 magnetic insulators of 3d metals it missed by 0.7 eV on average."}, "notes": ["Whether the gap is direct is judged in the zone of the magnetic cell, which is twice as large as the crystal's primitive cell and folds its bands.", "The remaining notes are on the crystal's structure and ground state.", "r²SCAN can choose the wrong magnetic order, or give one to a crystal that really has none."], "caution": "The crystal's structure or ground state is in some doubt; see the notes after the results.", "structure": {"cell": {"a": 8.834, "c": 5.884}, "sites": [["Cs", "8c", 0.105, 0.2986, 0], ["Rh", "2a", 0, 0, 0.4517], ["O", "2a", 0, 0, 0.1401], ["O", "8c", 0.0686, 0.2027, 0.5027]], "relaxed_in": "r²SCAN", "starting_structure": "a calculated one from the Alexandria database"}, "values": {"band_gap_eV": 2.12, "gap_type": "indirect", "least_direct_gap_eV": 2.16}, "ground_state": {"method": "r²SCAN", "program": "dft", "energy_above_hull_meV_per_atom": 26, "band_gap_eV": 1.16, "magnetic_order": "antiferromagnetic"}, "notes_on_the_results": {"notes": ["The remaining notes are on the crystal's structure and ground state.", "The ground state leaves out spin–orbit coupling, which is strong on Rh, and can change or remove the moments, and with them the order and any gap."]}, "run_times": {"this_property": ["HSE06 single point with band energies (20 atoms, 16 k-points, bands at 5 k-points, spin-polarised): 72 s on 16 vCPUs (AMD EPYC)."]}}